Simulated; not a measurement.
{"formula": "La4AsPS2", "space_group": "P2/m", "property": "plasma frequency and Fermi velocity", "method": {"name": "r²SCAN+rVV10", "program": "The DFT code and BoltzTraP2 26.3.1", "known_error": "In our tests on 28 metals, its plasma frequencies missed the measured ones by 13% in the median and were mostly too high, most of all in the magnets Fe and FeSn, at 1.7 and 2.6 times the measured."}, "notes": ["BoltzTraP2 interpolated the bands from 15520 irreducible k-points. The sums over the Fermi surface are at 300 K, without spin–orbit coupling. The plasma frequency is Drude's, unscreened. All electrons are taken to have one mean free path λ, which isn't calculated. Correlations that make electrons heavier are left out."], "values": {"plasma_frequency_eV": 4.13, "rms_fermi_velocity_1e5_m_per_s": 7.01, "resistivity_times_mean_free_path_1e-16_ohm_m2": 20.8, "lowest_plasma_frequency_eV": 3.96, "highest_plasma_frequency_eV": 4.32, "resistivity_times_mean_free_path_along_best_axis_1e-16_ohm_m2": 19.3, "resistivity_times_mean_free_path_along_worst_axis_1e-16_ohm_m2": 22.4}, "structure": {"cell": {"a": 7.313, "b": 4.245, "c": 7.356, "beta": 109.56}, "sites": [["La", "2m", 0.2471, 0, 0.7455], ["La", "2n", 0.2498, 0.5, 0.2535], ["As", "1a", 0, 0, 0], ["P", "1f", 0, 0.5, 0.5], ["S", "1e", 0.5, 0.5, 0], ["S", "1g", 0.5, 0, 0.5]], "relaxed_in": "r²SCAN+rVV10", "starting_structure": "a calculated one from the Alexandria database"}, "ground_state": {"method": "r²SCAN+rVV10", "program": "dft", "energy_above_hull_meV_per_atom": 3, "magnetic_order": "none"}, "notes_on_the_results": {"notes": ["The plasma frequency is 4.32 eV at 4° from the normal to the bc plane, 4.11 at 4° from c and 3.96 along b, with a root mean square of 4.13. On their own k-mesh, these sums have 0.36 states per eV and atom at the Fermi level.", "The resistivity times λ is 19.3 × 10⁻¹⁶ Ω m² at 6° from the normal to the bc plane, 20.9 at 6° from c and 22.4 along b, with a harmonic mean of 20.8."]}, "run_times": {"this_property": ["r²SCAN+rVV10 single point with band energies, 19 runs (8 atoms, 224 k-points): from 9 s (bands at 100 k-points) to 45 s (bands at 2,217 k-points) on 16 vCPUs (AMD EPYC), summing to 9.7 min.", "BoltzTraP2, band interpolation and Boltzmann transport, 4 runs (8 atoms, 4 bands): from 3 s (100 irreducible k-points) to 19 s (2,006 irreducible k-points) on 4 vCPUs (AMD EPYC), summing to 31 s.", "BoltzTraP2, band interpolation and Boltzmann transport, 2 runs (8 atoms, 4 bands): 68 s (5,590 irreducible k-points) and 14 min (15,520 irreducible k-points) on 32 vCPUs (Intel Xeon).", "Together these used 11 vCPU-hours."]}}